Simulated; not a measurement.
{"material": "amorphous SiO₂/largely crystalline HfO₂ with an oxide layer of 75% Sm and 25% Ta", "family": "dipole layers between amorphous silica and largely crystalline hafnia", "design": {"dopant": "Sm", "codopant": "Ta", "share": 25}, "added_cations_1e14_per_cm2": {"Sm": 5.44, "Ta": 1.81}, "method": "Learned potentials made this structure. NEP89 quenched the two films, and PET-MAD relaxed them, and then, with every mass set to 25 u, melted the middle of the stack at 5000 K, held it at 3200 K for 4.5 ps, cooled it to 1400 K in 9 ps and then to 100 K, and relaxed it. r²SCAN in our DFT code at 500 eV (PAW, Γ point, dipole correction) then relaxed it for up to 12 steps, towards 0.12 eV/Å. Atoms tagged 0 stayed where the potentials put them, and those tagged 2 moved as one body. The undoped stacks' and crystalline oxides' values were calculated beforehand in our DFT code, with the same PAW files. A threshold shift is the vacuum step of a blank, which is the same stack with a layer of HfO₂, less this stack's. The learned potential is poor for open 4f shells, so it melted Y in place of Sm, and only the DFT relaxation tells the two apart. There Sm is trivalent, with its 4f electrons held in the core, so their levels are left out of the gap.", "check_against_measurements": "This method missed its check: for six elements, differences between mean shifts were 0.32 V off, where 0.25 was allowed and predicting no change gives 0.44. That supports a large change's direction, and not its size. The other quantities are unchecked. No measured shift was compared for Sm.", "limits": "There is no silicon channel, gate metal or fixed charge, and the layer was put at the interface by hand. The potentials have no explicit long-range electrostatics. PET-MAD's energies favour large dipoles more than r²SCAN's do, so it probably exaggerates differences between layers. The slab's free faces can set its gap. The melt's height is fixed by an assumed volume for each oxide, which the added thickness mostly repeats.", "note": "This is one small glass. Its step scatters from glass to glass by 0.6 to 1.2 V, depending on the layer, so only the mean of many is a prediction. A state's shares are as our DFT code divides it among the atoms, and another division would give other shares.", "caution": "Some of these results are doubtful; see the notes after them.", "zero_of_the_shifts": "The blank only adds HfO₂ to HfO₂, which should shift nothing, yet its vacuum step lies 0.26 ± 0.05 V from that of the stack with no layer, for an unknown cause. So the zero of these shifts is unsure by about that much, and those from the blank were mostly more negative than the measured ones.", "threshold_shift_of_all_cells_V": {"mean": -0.351, "standard_error": 0.07, "cells": 128, "mean_from_the_stack_with_no_layer": -0.087}, "r2SCAN": {"vacuum_step_hafnia_less_silica_eV": -1.517, "slab_gap_eV": 4.555, "highest_filled_state_shares": {"O": 0.95, "Si": 0.02, "Hf": 0.0, "Ta": 0.0, "Sm": 0.03}, "lowest_empty_state_shares": {"O": 0.42, "Si": 0.0, "Hf": 0.55, "Ta": 0.01, "Sm": 0.01}, "threshold_shift_V": -0.869, "largest_force_left_eV_per_angstrom": 0.185, "dopants": {"Sm": {"effective_coordination_number": 5.14, "oxygen_bond_angstrom": 2.305, "share_of_its_oxygens_on_Si": 0.42, "share_of_its_oxygens_on_Hf": 0.46}, "Ta": {"effective_coordination_number": 4.86, "oxygen_bond_angstrom": 1.948, "share_of_its_oxygens_on_Si": 0.45, "share_of_its_oxygens_on_Hf": 0.36}}, "Si_O_Si_bridges": 41, "oxygens_on_one_Si": 14, "O_O_bonds": 0}, "structure_from_the_learned_potentials": {"cell_angstrom": [10.5, 10.5, 30.0], "elements": "O Si Si Si O O O Si O O O Si Si O Si O Si Si Si O Si O O Si O O O Si Si O O O O O Si O O Si O O Si O O O O Si O O Si O O O O Si O Si O O O Si Si O O Si O O O O O O O O Hf O O Hf O O O O Hf O O Hf Hf O Hf O O O Hf O Hf O O O O O Hf O Hf O O O Hf O O Hf O O Hf Hf O O Hf O O O O Hf Hf O O O O Hf O Hf O O Hf O O O Hf O O O Hf O Hf O O Hf O Ta O O O O Sm O O Sm O Sm O O Sm Ta O O Sm O O Sm", "tags": "1110001111100100011011100101100111000101100000110010101100000111001000012121221112122112221111122121211122121111212222112211112222121122222211211111111111111111111111", "positions_angstrom": [[2.036, 3.796, 14.985], [5.311, 3.293, 11.324], [6.495, 7.242, 9.424], [1.159, 3.825, 6.245], [6.919, 7.622, 6.26], [6.469, 1.469, 6.482], [10.267, 4.157, 10.187], [10.05, 4.232, 11.794], [6.585, 9.799, 13.733], [7.625, 0.408, 11.486], [7.339, 1.779, 13.876], [8.874, 3.632, 6.57], [10.361, 4.846, 8.745], [4.435, 2.464, 12.365], [3.841, 4.795, 6.048], [1.033, 4.197, 7.831], [7.846, 0.888, 7.159], [6.952, 1.041, 10.169], [4.612, 9.558, 10.198], [4.77, 3.497, 5.649], [7.221, 5.643, 11.935], [9.309, 0.233, 13.246], [0.902, 4.942, 12.408], [8.081, 8.376, 7.144], [1.217, 0.791, 8.481], [8.736, 5.077, 12.164], [1.856, 8.238, 7.662], [6.63, 2.308, 15.232], [0.586, 10.429, 9.71], [8.982, 2.022, 6.863], [10.392, 9.069, 9.114], [6.58, 2.572, 10.522], [6.071, 4.517, 12.069], [5.484, 8.196, 10.262], [2.26, 1.358, 7.379], [3.602, 4.779, 7.648], [3.718, 9.927, 8.872], [7.643, 0.353, 13.119], [2.317, 4.683, 5.456], [10.248, 0.832, 10.758], [1.075, 4.837, 15.719], [7.567, 8.204, 8.704], [1.594, 2.268, 6.23], [10.159, 4.002, 5.618], [4.715, 6.122, 5.727], [6.066, 3.047, 6.532], [3.676, 6.237, 13.26], [5.498, 0.354, 10.167], [0.318, 7.854, 8.138], [0.245, 6.421, 8.911], [1.802, 8.558, 13.312], [8.157, 9.908, 6.603], [1.713, 9.892, 10.736], [4.162, 3.597, 8.59], [9.931, 2.755, 12.418], [2.276, 8.82, 11.745], [7.372, 3.883, 6.008], [3.384, 2.216, 8.191], [7.768, 0.681, 8.745], [3.17, 9.232, 7.496], [5.41, 7.195, 6.737], [4.261, 3.877, 10.164], [7.193, 6.172, 10.37], [10.348, 1.187, 12.378], [5.585, 6.609, 8.252], [2.811, 0.039, 6.602], [3.873, 9.27, 11.697], [9.612, 7.793, 7.017], [8.996, 4.578, 7.893], [4.389, 8.449, 6.805], [5.712, 3.369, 8.104], [9.404, 9.774, 15.769], [4.287, 0.065, 24.115], [9.93, 3.771, 18.73], [5.759, 0.066, 22.73], [3.22, 0.076, 20.333], [2.994, 8.823, 24.488], [8.279, 7.064, 22.536], [7.257, 0.101, 19.042], [7.226, 7.028, 18.977], [8.74, 3.359, 17.013], [8.282, 3.565, 22.537], [9.785, 8.769, 20.71], [4.287, 3.566, 24.118], [6.871, 5.318, 23.022], [4.501, 8.878, 20.488], [0.762, 5.336, 19.172], [5.754, 7.067, 22.728], [0.188, 1.815, 24.538], [0.187, 8.817, 24.541], [8.547, 3.587, 20.431], [1.948, 5.308, 20.842], [0.659, 1.897, 19.049], [4.634, 10.417, 18.427], [9.694, 1.625, 17.364], [3.033, 0.067, 22.53], [5.435, 8.814, 24.543], [1.951, 8.826, 20.8], [9.539, 3.565, 24.118], [4.711, 7.038, 18.608], [1.62, 5.32, 23.016], [6.822, 9.209, 17.055], [1.855, 1.8, 20.882], [2.823, 0.444, 15.413], [1.624, 1.818, 23.015], [0.503, 7.069, 22.725], [4.49, 5.416, 20.714], [6.874, 1.816, 23.023], [7.173, 1.981, 20.878], [4.347, 1.754, 20.513], [6.038, 8.792, 19.044], [8.669, 7.045, 20.421], [5.759, 3.567, 22.731], [7.185, 8.805, 20.841], [1.623, 8.818, 23.014], [0.508, 0.067, 22.725], [0.185, 5.317, 24.541], [5.432, 5.317, 24.544], [10.066, 6.992, 18.856], [3.332, 3.557, 20.41], [9.537, 7.066, 24.118], [8.285, 0.06, 22.538], [7.159, 5.223, 20.864], [1.717, 0.159, 18.914], [1.924, 3.456, 18.967], [8.618, 10.424, 20.499], [3.031, 3.568, 22.534], [9.542, 0.064, 24.117], [8.245, 5.318, 24.492], [8.248, 1.818, 24.493], [0.743, 8.712, 18.99], [2.991, 5.322, 24.487], [1.418, 8.696, 16.98], [9.673, 1.724, 20.371], [6.872, 8.816, 23.021], [3.027, 7.076, 22.532], [0.506, 3.568, 22.726], [2.995, 1.819, 24.487], [4.284, 7.068, 24.116], [5.435, 1.816, 24.544], [3.411, 7.146, 20.466], [1.289, 6.324, 14.896], [8.245, 8.816, 24.494], [5.893, 5.38, 19.256], [5.063, 1.95, 15.283], [1.919, 6.414, 13.037], [4.31, 8.278, 15.464], [1.583, 5.354, 17.182], [1.991, 7.297, 11.278], [4.723, 3.766, 18.842], [2.889, 7.171, 16.812], [10.038, 4.36, 15.917], [9.722, 5.284, 20.7], [3.084, 2.168, 14.044], [7.386, 3.756, 18.662], [5.274, 8.023, 13.46], [7.204, 1.432, 16.604], [7.228, 3.727, 15.685], [5.913, 1.882, 19.029], [8.377, 10.356, 17.118], [2.114, 7.075, 18.951], [1.235, 0.974, 13.194], [1.018, 9.881, 15.026], [9.575, 9.883, 18.552], [6.878, 6.826, 12.937], [4.771, 10.307, 16.153]]}, "structure_after_r2SCAN": {"cell_angstrom": [10.5, 10.5, 30.0], "elements": "O Si Si Si O O O Si O O O Si Si O Si O Si Si Si O Si O O Si O O O Si Si O O O O O Si O O Si O O Si O O O O Si O O Si O O O O Si O Si O O O Si Si O O Si O O O O O O O O Hf O O Hf O O O O Hf O O Hf Hf O Hf O O O Hf O Hf O O O O O Hf O Hf O O O Hf O O Hf O O Hf Hf O O Hf O O O O Hf Hf O O O O Hf O Hf O O Hf O O O Hf O O O Hf O Hf O O Hf O Ta O O O O Sm O O Sm O Sm O O Sm Ta O O Sm O O Sm", "tags": "1110001111100100011011100101100111000101100000110010101100000111001000012121221112122112221111122121211122121111212222112211112222121122222211211111111111111111111111", "positions_angstrom": [[2.302, 4.47, 14.443], [5.446, 3.342, 11.258], [6.497, 7.25, 9.416], [1.159, 3.825, 6.245], [6.919, 7.622, 6.26], [6.469, 1.469, 6.482], [10.292, 4.102, 10.147], [10.167, 4.302, 11.747], [6.738, 10.112, 13.821], [7.635, 0.428, 11.446], [7.481, 2.099, 13.642], [8.874, 3.632, 6.57], [10.361, 4.846, 8.745], [4.644, 2.387, 12.243], [3.841, 4.795, 6.048], [1.033, 4.197, 7.831], [7.846, 0.888, 7.159], [7.009, 1.115, 10.136], [4.698, 9.664, 10.131], [4.77, 3.497, 5.649], [7.313, 5.657, 11.912], [9.398, 0.429, 13.205], [0.949, 5.167, 12.227], [8.081, 8.376, 7.144], [1.217, 0.791, 8.481], [8.782, 5.022, 12.1], [1.856, 8.238, 7.662], [6.916, 2.609, 15.072], [0.6, 10.42, 9.698], [8.982, 2.022, 6.863], [10.392, 9.069, 9.114], [6.733, 2.666, 10.469], [6.111, 4.578, 12.068], [5.555, 8.279, 10.274], [2.26, 1.358, 7.379], [3.602, 4.779, 7.648], [3.718, 9.927, 8.872], [7.768, 0.597, 13.059], [2.317, 4.683, 5.456], [10.339, 0.872, 10.757], [1.306, 5.257, 15.457], [7.567, 8.204, 8.704], [1.594, 2.268, 6.23], [10.159, 4.002, 5.618], [4.715, 6.122, 5.727], [6.066, 3.047, 6.532], [3.981, 6.378, 13.343], [5.54, 0.481, 10.042], [0.318, 7.854, 8.138], [0.245, 6.421, 8.911], [2.003, 8.526, 13.125], [8.157, 9.908, 6.603], [1.722, 9.784, 10.657], [4.162, 3.597, 8.59], [10.191, 2.854, 12.443], [2.467, 8.776, 11.59], [7.372, 3.883, 6.008], [3.384, 2.216, 8.191], [7.768, 0.681, 8.745], [3.17, 9.232, 7.496], [5.41, 7.195, 6.737], [4.323, 3.899, 10.158], [7.196, 6.18, 10.353], [10.52, 1.275, 12.354], [5.585, 6.609, 8.252], [2.811, 0.039, 6.602], [3.97, 9.479, 11.615], [9.612, 7.793, 7.017], [8.996, 4.578, 7.893], [4.389, 8.449, 6.805], [5.712, 3.369, 8.104], [9.784, 9.778, 15.596], [4.906, 0.289, 23.874], [10.472, 3.93, 18.466], [6.378, 0.29, 22.489], [3.817, 0.279, 20.065], [3.614, 9.046, 24.246], [8.899, 7.288, 22.295], [7.82, 0.296, 18.815], [7.78, 7.251, 18.764], [9.182, 3.568, 16.788], [8.902, 3.789, 22.296], [10.373, 8.984, 20.5], [4.906, 3.789, 23.877], [7.49, 5.542, 22.781], [5.084, 9.078, 20.297], [1.285, 5.532, 18.965], [6.374, 7.29, 22.487], [0.807, 2.039, 24.297], [0.807, 9.04, 24.3], [9.112, 3.782, 20.196], [2.529, 5.498, 20.626], [1.254, 2.122, 18.866], [5.13, 10.619, 18.283], [10.051, 1.798, 17.052], [3.653, 0.29, 22.288], [6.054, 9.038, 24.302], [2.548, 9.044, 20.55], [10.158, 3.789, 23.877], [5.263, 7.257, 18.387], [2.24, 5.544, 22.775], [7.275, 9.389, 16.884], [2.407, 2.05, 20.625], [3.182, 0.671, 15.263], [2.244, 2.041, 22.774], [1.122, 7.293, 22.484], [5.092, 5.649, 20.517], [7.494, 2.039, 22.782], [7.75, 2.214, 20.627], [4.88, 2.002, 20.276], [6.596, 9.006, 18.836], [9.24, 7.263, 20.187], [6.378, 3.79, 22.49], [7.786, 9.023, 20.609], [2.242, 9.042, 22.773], [1.127, 0.291, 22.484], [0.805, 5.541, 24.3], [6.052, 5.541, 24.303], [10.609, 7.204, 18.632], [3.897, 3.815, 20.172], [10.156, 7.29, 23.877], [8.904, 0.283, 22.296], [7.757, 5.45, 20.636], [2.258, 0.381, 18.684], [2.489, 3.697, 18.719], [9.21, 10.623, 20.254], [3.651, 3.792, 22.293], [10.161, 0.287, 23.876], [8.865, 5.542, 24.25], [8.867, 2.042, 24.252], [1.307, 8.906, 18.778], [3.611, 5.546, 24.246], [2.02, 8.815, 16.87], [10.245, 1.931, 20.139], [7.492, 9.04, 22.78], [3.647, 7.299, 22.291], [1.126, 3.792, 22.484], [3.615, 2.043, 24.246], [4.903, 7.292, 23.875], [6.055, 2.039, 24.303], [3.987, 7.358, 20.246], [1.357, 6.756, 14.743], [8.865, 9.039, 24.253], [6.47, 5.612, 19.047], [5.334, 2.376, 15.21], [2.208, 6.409, 12.997], [4.656, 8.529, 15.243], [1.942, 5.533, 16.917], [2.467, 7.218, 11.176], [5.234, 4.069, 18.584], [3.532, 7.222, 16.636], [10.36, 4.597, 15.63], [10.302, 5.48, 20.456], [3.265, 2.428, 13.918], [7.927, 4.016, 18.444], [5.496, 8.2, 13.21], [7.526, 1.563, 16.308], [7.596, 3.968, 15.572], [6.429, 2.11, 18.716], [8.848, 10.551, 16.904], [2.648, 7.203, 18.775], [1.429, 1.02, 13.1], [1.452, 9.846, 14.911], [10.123, 10.078, 18.309], [7.117, 6.868, 12.918], [5.276, 10.564, 15.887]]}, "notes_on_the_results": {"known_limit": "Where our DFT code holds a lanthanide's 4f shell in the core, it uses pslibrary's PAW files with an added f projector. That projector was set by agreement with VASP, so a repeat in VASP isn't wholly independent. "}, "run_times": ["melt and quench of 2 cells with the learned potential PET-MAD, 64 runs (166 atoms): 3,091 to 5,809 s each on 4 vCPUs (AMD EPYC, Intel Xeon).", "r²SCAN relaxation in our DFT code, 128 runs (166 atoms): 147 to 1,119 s each on 16 vCPUs (AMD EPYC, Intel Xeon).", "HSE06 single point in our DFT code, 4 runs (166 atoms): 480 to 665 s each on 16 vCPUs (AMD EPYC)."]}